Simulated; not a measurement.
{"formula": "Ba2SnBiAs", "space_group": "P2_1/m", "property": "relaxed structure and formation energy", "method": {"name": "r²SCAN+rVV10", "program": "dft", "known_error": "On compounds with a large volume per atom in our tests, it missed measured formation enthalpies by 0.06 eV per atom and volumes by 1.7% on average. Its competing phases and elements may have used any of our builds. Put on one zero, their energies agreed within 0.13 meV per atom in nine of ten, but about one magnetic run in fifty ended in another state."}, "notes": ["The values with spin–orbit coupling rest on a further run, with no atom moved. All the others leave it out.", "The hull is built from a list of measured and predicted phases of these elements, in the same method. Most of those were relaxed by a learned potential and then loosely by DFT, which in a few left the potential's cell as it was.", "Without spin–orbit coupling, which lowers free atoms of Tl, Pb, Bi and Po, the cohesive energy is too high.", "A label such as Ba1 counts that element's sites, in the structure's order.", "Our list of phases has no other structure of this formula, so none was compared."], "caution": "Some of these results are doubtful; see the notes after them.", "structure": {"cell": {"a": 7.951, "b": 4.71, "c": 11.058, "beta": 108.49}, "sites": [["Ba", "2e", 0.2306, 0.25, 0.3913], ["Ba", "2e", 0.2279, 0.25, 0.9854], ["Sn", "2e", 0.4975, 0.25, 0.7979], ["Bi", "2e", 0.7038, 0.25, 0.3453], ["As", "2e", 0.8333, 0.25, 0.8153]], "relaxed_in": "r²SCAN+rVV10", "before_relaxation": {"source": "a calculated one from the Alexandria database", "space_group": "P2_1/m", "cell": {"a": 7.95, "b": 4.805, "c": 11.392, "beta": 109.22}, "sites": [["Ba", "2e", 0.2325, 0.25, 0.3858], ["Ba", "2e", 0.2322, 0.25, 0.9939], ["Sn", "2e", 0.4859, 0.25, 0.7917], ["Bi", "2e", 0.7066, 0.25, 0.3549], ["As", "2e", 0.8325, 0.25, 0.8177]]}}, "values": {"formation_energy_eV_per_atom": -0.962, "energy_above_hull_meV_per_atom": 51, "cohesive_energy_eV_per_atom": 3.67, "band_gap_eV": 0.0, "states_at_fermi_level_per_eV_per_atom": null, "unenhanced_sommerfeld_coefficient_mJ_per_K2_per_mol_of_atoms": null, "density_g_per_cm3": 5.73, "volume_Å3_per_atom": 39.28, "magnetic_order": "none", "formation_energy_with_spin_orbit_eV_per_atom": -0.959, "band_gap_with_spin_orbit_eV": 0.0, "states_at_fermi_level_with_spin_orbit_per_eV_per_atom": null, "dimensions_of_bonding": 3, "is_polar": false, "nearest_neighbours_Å": {"Sn–As": 2.62, "Sn–Bi": 3.0, "Ba–As": 3.11}, "neighbours": {"Ba1": "2 As at 3.21 Å (94° apart) and 4 Bi (2 at 3.65, 1 at 3.95 and 1 at 4.06 Å)", "Ba2": "3 As (1 at 3.11 and 2 at 3.36 Å) [BaAs₃, with angles of 89 and 94°]", "Sn": "1 As at 2.62 Å and 2 Bi at 3.00 Å", "Bi": "2 Sn at 3.00 Å (103° apart) and 4 Ba (2 at 3.65, 1 at 3.95 and 1 at 4.06 Å) [3 more Ba at 4.52 to 4.54 Å]", "As": "1 Sn at 2.62 Å and 5 Ba (1 at 3.11, 2 at 3.21 and 2 at 3.36 Å) [AsSnBa₅ octahedron, angles 72 to 109°]"}, "shortest_distances_of_other_pairs_Å": {"Ba–Sn": 3.42}, "lowest_mixture_of_other_formulas": [{"formula": "Ba3SnAs3", "space_group": "P2_1/c", "share_of_atoms": 0.467, "formation_energy_eV_per_atom": -1.179, "structure_is_by_analogy": true}, {"formula": "Ba2Bi3", "space_group": "Immm", "share_of_atoms": 0.333, "formation_energy_eV_per_atom": -0.952, "structure_is_from": "the Materials Project"}, {"formula": "BaSn2", "space_group": "P-3m1", "share_of_atoms": 0.2, "formation_energy_eV_per_atom": -0.726, "structure_is_from": "the Materials Project"}], "energy_above_that_mixture_meV_per_atom": 51}, "notes_on_the_results": {"notes": ["DFT reaches this structure both by itself and after a learned potential has taken the relaxation's first steps. No distortion of lower symmetry was looked for, except any that an order of spins or orbitals brings, so the crystal may be unstable against one.", "In a separate calculation of its elastic constants at 0 K, a strain lowered the structure's energy, so it came out mechanically unstable. These values are for it undistorted.", "Through its 2 As, Ba1 shares an edge with 1 Ba, and corners with 6 Ba (Ba–As–Ba 94 to 163°). Through its 3 As, Ba2 shares edges with 3 Ba, and corners with 6 Ba (Ba–As–Ba 89 to 163°). That count leaves out Sn and Bi.", "The formation energy is relative to bcc Ba, grey Sn, rhombohedral Bi and grey As.", "No moments survive from a start with parallel spins.", "It has no gap, as the valence and conduction bands overlap, by at least 0.18 eV.", "With spin–orbit coupling it has no gap, as the valence and conduction bands overlap by at least 0.21 eV. Without it there is none, as they overlap by at least 0.18 eV. The two overlaps come from different k-points, so a change in them needn't all be the coupling's.", "Its bands, in r²SCAN+rVV10, touch or overlap only slightly, and that functional can close a real gap.", "No value is given for the states at the Fermi level or the Sommerfeld coefficient, since the states vary too steeply with energy there for an average to describe them."]}, "run_times": {"relaxation_and_ground_state": ["The learned potential PET-MAD, first guess at the structure, which DFT may not use (10 atoms): 16 s on 4 vCPUs (Intel Xeon).", "r²SCAN+rVV10 single point, 2 runs (10 atoms, 24 k-points, spin-polarised): 22 to 24 s each on 4 vCPUs (AMD EPYC).", "r²SCAN+rVV10 single point, 2 runs (10 atoms, 96 k-points, light settings): 7 s and 13 s (spin-polarised) on 16 vCPUs (AMD EPYC).", "r²SCAN+rVV10 relaxation, 3 runs (10 atoms): from 12 s (24 k-points, 7 steps) to 58 s (96 k-points, 11 steps) on 16 vCPUs (AMD EPYC), summing to 88 s.", "r²SCAN+rVV10 single point with band energies, 3 runs (10 atoms, 120 k-points): from 10 s (bands at 23 k-points) to 25 s (bands at 180 k-points) on 16 vCPUs (AMD EPYC), summing to 47 s.", "r²SCAN+rVV10 single point with density of states (10 atoms, 50 k-points, 400-point k-mesh for the density of states): 19 s on 16 vCPUs (AMD EPYC).", "r²SCAN+rVV10+SOC single point with density of states (10 atoms, 50 k-points, 400-point k-mesh for the density of states): 43 s on 16 vCPUs (AMD EPYC).", "r²SCAN+rVV10+SOC single point with band energies (10 atoms, 50 k-points, bands at 14 k-points): 19 s on 16 vCPUs (AMD EPYC).", "Together these used 67 vCPU-minutes."]}}